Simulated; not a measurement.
{"formula": "CsICl4", "space_group": "C2/c", "property": "refractive index and optical absorption", "method": {"name": "r²SCAN+rVV10 by independent particles, moved to HSE06's gap, without excitons, local fields, phonons or spin–orbit coupling", "program": "dft", "known_error": "In our tests on 54 crystals with direct gaps over 1.2 eV, it missed the refractive index measured below the gap by 3% on average, while Abbe numbers were about a quarter too high, and absorption near the edge was often only half the measured."}, "notes": ["Local fields, which are strong in a molecule or a molecular ion, would lower the index most along its bonds, and can halve the birefringence. If p, d or f levels of I form a band edge, spin–orbit coupling mixes them, which can brighten a weak or forbidden transition, though not one that parity forbids, and can shrink the spread between polarisations.", "The onsets share the error of HSE06's gap. In our tests on 150 semiconductors to which it gave 1 to 4 eV, HSE06 missed the measured gap by 0.3 eV on average, and was up to about 1 eV too narrow in ionic ones.", "Coordinates of k are in the reciprocal axes of the conventional cell.", "The remaining notes are on the crystal's structure and ground state.", "The gap of a halide in r²SCAN+rVV10 is typically 25 to 35% too narrow, by our tests."], "caution": "Some of these results are doubtful; see the notes after them.", "values": {"refractive_index_at_long_wavelengths": 2.01, "electronic_permittivity": 4.05, "refractive_index_at_589_nm": 2.11, "refractive_index_at_589_nm_by_polarisation": {"at 12° from c": 1.96, "along b": 2.06, "at 19° from a": 2.31}, "birefringence_at_long_wavelengths": 0.294, "birefringence_at_589_nm": 0.347, "abbe_number": 13, "onset_of_direct_absorption_at_1_per_μm_eV": 3.74, "onset_above_band_gap_eV": 0.26, "onset_of_direct_absorption_at_10_per_μm_eV": 4.27, "direct_absorption_at_589_nm_per_μm": 0, "efficiency_of_an_ideal_solar_cell_0.5_μm_thick_by_direct_absorption_percent": 0.5}, "structure": {"cell": {"a": 12.577, "b": 5.881, "c": 10.687, "beta": 97.01}, "sites": [["Cs", "4e", 0, 0.2502, 0.25], ["I", "4c", 0.25, 0.25, 0], ["Cl", "8f", 0.0523, 0.2478, 0.9251], ["Cl", "8f", 0.2238, 0.0772, 0.6464]], "relaxed_in": "r²SCAN+rVV10", "starting_structure": "a calculated one from the Alexandria database"}, "ground_state": {"method": "r²SCAN+rVV10", "program": "dft", "energy_above_hull_meV_per_atom": 0, "magnetic_order": "none"}, "notes_on_the_results": {"notes": ["Every transition is moved up by 0.85 eV, which makes the least direct gap 3.49 eV, as in HSE06. That is also its band gap, to within 0.02 eV.", "The transition across r²SCAN+rVV10's least direct gap, at a point near k = (0.46, 0.37, 0.14), is forbidden or nearly so: its Kane energy 2|p|²/m is under 0.01 eV. The first transition at that point whose mean Kane energy is 1 eV or more lies 0.89 eV higher.", "Some polarisation reaches 1 per μm at 3.71 eV, and each has done so by 3.99 eV. But they don't all reach it at once until 4.23 eV.", "Up to 10 eV, the mean ε₂, smoothed by 0.1 eV, has peaks of 13 at 4.6 eV and 6.7 at 6.0 eV.", "Spin–orbit coupling, which is left out, narrows the least direct gap by 0.08 eV, and may move the onsets by as much."]}, "run_times": {"this_property": ["HSE06 single point with band energies (12 atoms, 30 k-points, bands at 6 k-points): 31 s on 16 vCPUs (Intel Xeon).", "r²SCAN+rVV10 single point with independent-particle optics (12 atoms, 50 k-points, 122 bands, k·p interpolation between the k-points): 74 s on 4 vCPUs (Intel Xeon).", "r²SCAN+rVV10 single point with independent-particle optics (12 atoms, 50 k-points, 1 k-point for the optics, 28 empty bands): 46 s on 4 vCPUs (Intel Xeon).", "Together these used 16 vCPU-minutes."]}}